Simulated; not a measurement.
{"series": "On surfaces of HfF₄, a metal atom takes 1 NMe₂ in exchange for the surface's halide", "what_changes": "the face or the site", "about": "These values are gathered from the members' own records, and the series may have further members that aren't given here. A pair of members is compared in the methods that have both. The methods disagree on it if two put it in opposite orders, each by more than any stated margin, and it's otherwise too close to tell if one is within that margin. Signs are counted likewise. A percentage is null where the mean size is within the margin. Agreement between methods doesn't show that they're right.", "quantities": [{"quantity": "the energy to take up the last ligand from its acid, in eV", "methods_and_checks": ["A model of a step in thermal atomic layer etching. Materials and reagents are varied systematically, so this pair needn't be a known or workable etch. Each value is the energy of its equation's right side less the left, so a large positive one is a very unfavourable step. What isn't in square brackets is a gas. Each gas is the one written molecule, though some would condense or form dimers, as those of Al and Ga do strongly. Plane-wave PAW DFT, with no zero-point terms. Learned potentials proposed the structures, r²SCAN+rVV10 converged them, and any other method is a single point on those. RPBE has no dispersion term, so can put a state that dispersion binds, as it does a large adsorbed molecule, far too high. This sort missed our check against the temperatures at which chlorosilanes and TiCl₄ begin to etch fluoride powders, which tests only an order. Over 17 cases, the energy of an atom's whole removal from one flat face in r²SCAN+rVV10 put 28 of 38 like pairs (74%) in the measured order, where the mark was 75% and chance gives 50%. Those cases rest on seven slabs, and no other ligand or sort of surface was tested. With two or more ligands on the atom, one search alone can miss a far lower form. "], "members": [{"member": "HfF₄(-111)", "note": "[surface] + HNMe₂ → [Hf with 1 NMe₂] + HF. NMe₂ is dimethylamide. This slab ends otherwise than ZrF₄'s of the same face, with two terminal F on the site for one, so their difference isn't the element's.", "r²SCAN+rVV10": 0.74, "HSE06-D3(BJ)": 0.68, "rev-vdW-DF2": 0.73, "RPBE": 1.2, "ωB97M-V": 0.74}, {"member": "HfF₄(100)", "note": "[surface] + HNMe₂ → [Hf with 1 NMe₂] + HF. NMe₂ is dimethylamide.", "r²SCAN+rVV10": 0.68, "HSE06-D3(BJ)": 0.63, "rev-vdW-DF2": 0.7, "RPBE": 1.18}, {"member": "HfF₄(100) with one added HfF₄ unit", "note": "[surface] + HNMe₂ → [Hf with 1 NMe₂] + HF. It starts from a rebuilt surface, 0.09 eV below the prepared one in r²SCAN+rVV10, in which the Hf atom has 6 F as neighbours. HSE06-D3(BJ), rev-vdW-DF2 and above all RPBE put the prepared surface below the rebuilt one, which shifts their values wherever only one side is rebuilt. With 1 NMe₂, the Hf atom has moved 2.2 Å from its place in the rebuilt surface. NMe₂ is dimethylamide.", "r²SCAN+rVV10": 0.53, "ωB97M-V": 0.62}, {"member": "amorphous HfF₄", "note": "[surface] + HNMe₂ → [Hf with 1 NMe₂] + HF. NMe₂ is dimethylamide. Its own record lists a doubt.", "r²SCAN+rVV10": 0.78, "HSE06-D3(BJ)": 0.72, "rev-vdW-DF2": 0.77, "RPBE": 1.19, "ωB97M-V": 0.77}]}, {"quantity": "the energy for the atom to leave with its ligands, in eV", "methods_and_checks": ["A model of a step in thermal atomic layer etching. Materials and reagents are varied systematically, so this pair needn't be a known or workable etch. Each value is the energy of its equation's right side less the left, so a large positive one is a very unfavourable step. What isn't in square brackets is a gas. Each gas is the one written molecule, though some would condense or form dimers, as those of Al and Ga do strongly. Plane-wave PAW DFT, with no zero-point terms. Learned potentials proposed the structures, r²SCAN+rVV10 converged them, and any other method is a single point on those. RPBE has no dispersion term, so can put a state that dispersion binds, as it does a large adsorbed molecule, far too high. This sort missed our check against the temperatures at which chlorosilanes and TiCl₄ begin to etch fluoride powders, which tests only an order. Over 17 cases, the energy of an atom's whole removal from one flat face in r²SCAN+rVV10 put 28 of 38 like pairs (74%) in the measured order, where the mark was 75% and chance gives 50%. Those cases rest on seven slabs, and no other ligand or sort of surface was tested. With two or more ligands on the atom, one search alone can miss a far lower form. "], "members": [{"member": "HfF₄(-111)", "note": "[Hf with 1 NMe₂] → [vacancy] + HfF₃(NMe₂). This slab ends otherwise than ZrF₄'s of the same face, with two terminal F on the site for one, so their difference isn't the element's.", "r²SCAN+rVV10": 3.32, "HSE06-D3(BJ)": 3.16, "rev-vdW-DF2": 2.67, "RPBE": 1.14, "ωB97M-V": 3.31}, {"member": "HfF₄(100)", "note": "[Hf with 1 NMe₂] → [vacancy] + HfF₃(NMe₂).", "r²SCAN+rVV10": 4.06, "HSE06-D3(BJ)": 3.64, "rev-vdW-DF2": 3.05, "RPBE": 0.8, "ωB97M-V": 4.09}, {"member": "HfF₄(100) with one added HfF₄ unit", "note": "[Hf with 1 NMe₂] → [vacancy] + HfF₃(NMe₂). It starts from a rebuilt surface, 0.09 eV below the prepared one in r²SCAN+rVV10, in which the Hf atom has 6 F as neighbours. HSE06-D3(BJ), rev-vdW-DF2 and above all RPBE put the prepared surface below the rebuilt one, which shifts their values wherever only one side is rebuilt. With 1 NMe₂, the Hf atom has moved 2.2 Å from its place in the rebuilt surface.", "r²SCAN+rVV10": 2.78, "HSE06-D3(BJ)": 2.39, "rev-vdW-DF2": 2.01, "RPBE": 0.17, "ωB97M-V": 2.75}, {"member": "amorphous HfF₄", "note": "[Hf with 1 NMe₂] → [vacancy] + HfF₃(NMe₂). Its own record lists a doubt.", "r²SCAN+rVV10": 3.32, "HSE06-D3(BJ)": 3.04, "rev-vdW-DF2": 2.51, "ωB97M-V": 3.38}]}, {"quantity": "the energy of the whole removal from this site, in eV", "methods_and_checks": ["A model of a step in thermal atomic layer etching. Materials and reagents are varied systematically, so this pair needn't be a known or workable etch. Each value is the energy of its equation's right side less the left, so a large positive one is a very unfavourable step. What isn't in square brackets is a gas. Each gas is the one written molecule, though some would condense or form dimers, as those of Al and Ga do strongly. Plane-wave PAW DFT, with no zero-point terms. Learned potentials proposed the structures, r²SCAN+rVV10 converged them, and any other method is a single point on those. RPBE has no dispersion term, so can put a state that dispersion binds, as it does a large adsorbed molecule, far too high. This sort missed our check against the temperatures at which chlorosilanes and TiCl₄ begin to etch fluoride powders, which tests only an order. Over 17 cases, the energy of an atom's whole removal from one flat face in r²SCAN+rVV10 put 28 of 38 like pairs (74%) in the measured order, where the mark was 75% and chance gives 50%. Those cases rest on seven slabs, and no other ligand or sort of surface was tested. With two or more ligands on the atom, one search alone can miss a far lower form. "], "members": [{"member": "HfF₄(-111)", "note": "[surface] + HNMe₂ → [vacancy] + HfF₃(NMe₂) + HF. This slab ends otherwise than ZrF₄'s of the same face, with two terminal F on the site for one, so their difference isn't the element's.", "r²SCAN+rVV10": 4.06, "HSE06-D3(BJ)": 3.83, "rev-vdW-DF2": 3.4, "RPBE": 2.33, "ωB97M-V": 4.05}, {"member": "HfF₄(100)", "note": "[surface] + HNMe₂ → [vacancy] + HfF₃(NMe₂) + HF.", "r²SCAN+rVV10": 4.75, "HSE06-D3(BJ)": 4.27, "rev-vdW-DF2": 3.75, "RPBE": 1.98, "ωB97M-V": 4.78}, {"member": "HfF₄(100) with one added HfF₄ unit", "note": "[surface] + HNMe₂ → [vacancy] + HfF₃(NMe₂) + HF. It starts from a rebuilt surface, 0.09 eV below the prepared one in r²SCAN+rVV10, in which the Hf atom has 6 F as neighbours. HSE06-D3(BJ), rev-vdW-DF2 and above all RPBE put the prepared surface below the rebuilt one, which shifts their values wherever only one side is rebuilt.", "r²SCAN+rVV10": 3.31, "HSE06-D3(BJ)": 2.65, "rev-vdW-DF2": 2.32, "ωB97M-V": 3.36}, {"member": "amorphous HfF₄", "note": "[surface] + HNMe₂ → [vacancy] + HfF₃(NMe₂) + HF. Its own record lists a doubt.", "r²SCAN+rVV10": 4.1, "HSE06-D3(BJ)": 3.76, "rev-vdW-DF2": 3.28, "RPBE": 1.88, "ωB97M-V": 4.15}]}, {"quantity": "the energy to take up the last ligand from another reagent, in eV", "methods_and_checks": ["A model of a step in thermal atomic layer etching. Materials and reagents are varied systematically, so this pair needn't be a known or workable etch. Each value is the energy of its equation's right side less the left, so a large positive one is a very unfavourable step. What isn't in square brackets is a gas. Each gas is the one written molecule, though some would condense or form dimers, as those of Al and Ga do strongly. Plane-wave PAW DFT, with no zero-point terms. Learned potentials proposed the structures, r²SCAN+rVV10 converged them, and any other method is a single point on those. RPBE has no dispersion term, so can put a state that dispersion binds, as it does a large adsorbed molecule, far too high. This sort missed our check against the temperatures at which chlorosilanes and TiCl₄ begin to etch fluoride powders, which tests only an order. Over 17 cases, the energy of an atom's whole removal from one flat face in r²SCAN+rVV10 put 28 of 38 like pairs (74%) in the measured order, where the mark was 75% and chance gives 50%. Those cases rest on seven slabs, and no other ligand or sort of surface was tested. With two or more ligands on the atom, one search alone can miss a far lower form. "], "members": [{"member": "HfF₄(-111)", "note": "[surface] + Ga(NMe₂)₃ → [Hf with 1 NMe₂] + GaF(NMe₂)₂. This slab ends otherwise than ZrF₄'s of the same face, with two terminal F on the site for one, so their difference isn't the element's.", "r²SCAN+rVV10": 0.01, "HSE06-D3(BJ)": -0.01, "rev-vdW-DF2": 0.04, "RPBE": 0.29, "ωB97M-V": 0.04}, {"member": "HfF₄(100)", "note": "[surface] + Ga(NMe₂)₃ → [Hf with 1 NMe₂] + GaF(NMe₂)₂.", "r²SCAN+rVV10": -0.05, "HSE06-D3(BJ)": -0.06, "rev-vdW-DF2": 0.01, "RPBE": 0.26, "ωB97M-V": -0.01}, {"member": "HfF₄(100) with one added HfF₄ unit", "note": "[surface] + Ga(NMe₂)₃ → [Hf with 1 NMe₂] + GaF(NMe₂)₂. It starts from a rebuilt surface, 0.09 eV below the prepared one in r²SCAN+rVV10, in which the Hf atom has 6 F as neighbours. HSE06-D3(BJ), rev-vdW-DF2 and above all RPBE put the prepared surface below the rebuilt one, which shifts their values wherever only one side is rebuilt. With 1 NMe₂, the Hf atom has moved 2.2 Å from its place in the rebuilt surface.", "r²SCAN+rVV10": -0.21, "ωB97M-V": -0.08}, {"member": "amorphous HfF₄", "note": "[surface] + Ga(NMe₂)₃ → [Hf with 1 NMe₂] + GaF(NMe₂)₂. Its own record lists a doubt.", "r²SCAN+rVV10": 0.04, "HSE06-D3(BJ)": 0.04, "rev-vdW-DF2": 0.08, "RPBE": 0.28, "ωB97M-V": 0.08}]}, {"quantity": "the energy of the whole removal from this site by that reagent, in eV", "methods_and_checks": ["A model of a step in thermal atomic layer etching. Materials and reagents are varied systematically, so this pair needn't be a known or workable etch. Each value is the energy of its equation's right side less the left, so a large positive one is a very unfavourable step. What isn't in square brackets is a gas. Each gas is the one written molecule, though some would condense or form dimers, as those of Al and Ga do strongly. Plane-wave PAW DFT, with no zero-point terms. Learned potentials proposed the structures, r²SCAN+rVV10 converged them, and any other method is a single point on those. RPBE has no dispersion term, so can put a state that dispersion binds, as it does a large adsorbed molecule, far too high. This sort missed our check against the temperatures at which chlorosilanes and TiCl₄ begin to etch fluoride powders, which tests only an order. Over 17 cases, the energy of an atom's whole removal from one flat face in r²SCAN+rVV10 put 28 of 38 like pairs (74%) in the measured order, where the mark was 75% and chance gives 50%. Those cases rest on seven slabs, and no other ligand or sort of surface was tested. With two or more ligands on the atom, one search alone can miss a far lower form. "], "members": [{"member": "HfF₄(-111)", "note": "[surface] + Ga(NMe₂)₃ → [vacancy] + HfF₃(NMe₂) + GaF(NMe₂)₂. This slab ends otherwise than ZrF₄'s of the same face, with two terminal F on the site for one, so their difference isn't the element's.", "r²SCAN+rVV10": 3.32, "HSE06-D3(BJ)": 3.15, "rev-vdW-DF2": 2.71, "RPBE": 1.42, "ωB97M-V": 3.35}, {"member": "HfF₄(100)", "note": "[surface] + Ga(NMe₂)₃ → [vacancy] + HfF₃(NMe₂) + GaF(NMe₂)₂.", "r²SCAN+rVV10": 4.01, "HSE06-D3(BJ)": 3.58, "rev-vdW-DF2": 3.05, "RPBE": 1.07, "ωB97M-V": 4.08}, {"member": "HfF₄(100) with one added HfF₄ unit", "note": "[surface] + Ga(NMe₂)₃ → [vacancy] + HfF₃(NMe₂) + GaF(NMe₂)₂. It starts from a rebuilt surface, 0.09 eV below the prepared one in r²SCAN+rVV10, in which the Hf atom has 6 F as neighbours. HSE06-D3(BJ), rev-vdW-DF2 and above all RPBE put the prepared surface below the rebuilt one, which shifts their values wherever only one side is rebuilt.", "r²SCAN+rVV10": 2.58, "HSE06-D3(BJ)": 1.96, "rev-vdW-DF2": 1.63, "ωB97M-V": 2.67}, {"member": "amorphous HfF₄", "note": "[surface] + Ga(NMe₂)₃ → [vacancy] + HfF₃(NMe₂) + GaF(NMe₂)₂. Its own record lists a doubt.", "r²SCAN+rVV10": 3.36, "HSE06-D3(BJ)": 3.08, "rev-vdW-DF2": 2.59, "ωB97M-V": 3.45}]}]}